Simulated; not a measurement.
{"formula": "Na5Nd4Si4O16F", "space_group": "I-4", "property": "point defect", "of": {"defect": "F vacancy"}, "method": {"name": "DD-RSH-CAM supercell at one k-point, with the atoms held where r²SCAN left them after a search in PBEsol, and corrected for its size", "program": "VASP 6.6.1, with our DFT code for the band gap and the permittivities, and pydefect 0.10.1 for the correction", "known_error": "Seven anion vacancies' levels were 0.2 eV from measured ones on average."}, "notes": ["Charges from +1 to −1 were calculated, in a supercell of 90 atoms whose images lie 11.8 Å apart. There, at one mean-value k-point, away from Γ, VASP relaxed six defect structures with PBEsol, and then, with r²SCAN, the best at each charge that the defect held. A relaxation stops, often at its first step in the second functional, once it is predicted to gain under 4 meV more in the first or 8 meV in the second, and that gain is counted. One that runs out of steps may have up to 50 meV left. The size correction (after Kumagai and Oba) uses a static permittivity of 10.3 to 16.3 by axis.", "In our tests on nine oxides of Zn, Cd or main-group metals, DD-RSH-CAM's gap was always wider than the measured one, by 0.7 eV on average. So this gap may be too wide, and levels may lie nearer one edge or both than is given.", "The remaining notes are on the crystal's structure and ground state.", "Nd is calculated as trivalent, with its 4f electrons held in the core, so their moment and levels are left out. Its PAW file is pslibrary's, regenerated with an added f projector that was set by agreement with VASP.", "The gap in r²SCAN is usually too narrow, but the 4f levels that are left out, above all Pr's and Tb's, can really lie inside a wide gap, and make the real one narrower still."], "caution": "Some of these results are doubtful; see the notes after them.", "structure": {"cell": {"a": 11.922, "c": 5.483}, "sites": [["Na", "2a", 0, 0, 0], ["Na", "8g", 0.0887, 0.3944, 0.4849], ["Nd", "8g", 0.1171, 0.8159, 0.4788], ["Si", "8g", 0.1016, 0.2476, 0.9905], ["O", "8g", 0.0362, 0.2155, 0.7396], ["O", "8g", 0.0464, 0.184, 0.2231], ["O", "8g", 0.106, 0.3835, 0.0293], ["O", "8g", 0.2021, 0.7697, 0.0532], ["F", "2b", 0, 0, 0.5]], "relaxed_in": "r²SCAN", "starting_structure": "a calculated one from the Materials Project"}, "values": {"host_band_gap_eV": 8.44, "stable_charges": [1, 0, -1], "further_charges_may_be_stable": true, "transition_levels": [{"charges": "+1/0", "above_valence_band_eV": 6.38, "below_conduction_band_eV": 2.06}, {"charges": "0/-1", "above_valence_band_eV": 7.18, "below_conduction_band_eV": 1.26}]}, "ground_state": {"method": "r²SCAN", "program": "our DFT code", "energy_above_hull_meV_per_atom": 0, "magnetic_order_without_4f_moments": "none"}, "notes_on_the_results": {"notes": ["VASP then ran DD-RSH-CAM on three of the defect's structures and on the perfect cell, with the atoms held. Those are the states that were stable in r²SCAN or might become so, and the hybrid hasn't tested any other charge. The valence-band top is the perfect cell's highest level, moved by r²SCAN's step from its k-point to the true top, and the gap of 8.4 eV is DD-RSH-CAM's by our DFT code. The 4f electrons of Nd are held in the core, so any band edge, level or trapping that they would bring is left out. DD-RSH-CAM's share of exact exchange falls from 100% at short range to 33% at long range, which is the inverse of the crystal's electronic permittivity, and is half way between at 0.4 Å.", "As the Fermi level rises through the gap, the defect's charge goes from +1 to 0, then −1. (+1/0) lies 6.38 eV above the valence-band top and 2.06 eV below the conduction-band bottom. (0/−1) lies 7.18 eV above the valence-band top and 1.26 eV below the conduction-band bottom.", "Counting from the valence-band top, the study from r²SCAN's energies, in HSE06's gap of 6.3 eV, has (+1/0) at 4.94 eV; (0/−1) at 5.74 eV. That puts (+1/0) 1.39 eV and (0/−1) 0.58 eV below HSE06's conduction-band bottom.", "At a charge of +1, its 4 nearest Nd (at first 2.60 Å away) move about 0.1 Å outwards, its 8 nearest O (at first 2.72 to 2.92 Å away) move about 0.1 Å inwards, and its 2 nearest Na (at first 2.74 Å away) move about 0.25 Å outwards. At a charge of 0, with one unpaired electron and 71% of the atoms' spin on four Nd, its 4 nearest Nd (at first 2.60 Å away) move by under 0.05 Å on average, its 8 nearest O (at first 2.72 to 2.92 Å away) move by under 0.05 Å on average, and its 2 nearest Na (at first 2.74 Å away) move about 0.1 Å outwards. At a charge of −1, its 4 nearest Nd (at first 2.60 Å away) move about 0.05 Å inwards, its 8 nearest O (at first 2.72 to 2.92 Å away) move about 0.05 Å outwards, and its 2 nearest Na (at first 2.74 Å away) move about 0.05 Å inwards.", "The study in r²SCAN has these doubts, which the hybrid hasn't tested. With the Fermi level at the conduction-band bottom, O on F's site and a distant vacancy of O together cost 0.5 eV less, so there this vacancy may turn into such a pair."]}, "run_times": {"this_property": ["Our DFT code, r²SCAN DFPT permittivity and Born charges with their ground state (30 atoms, 24 k-points): 2.1 min on 16 vCPUs (AMD EPYC).", "Our DFT code, RPA@r²SCAN dielectric matrix at one q-point with its ground state (30 atoms, 3 k-points, 1,626 empty bands, 150 eV screening cutoff): 94 s on 16 vCPUs (AMD EPYC).", "Our DFT code, DD-RSH-CAM single point (30 atoms, 24 k-points): 76 s on 16 vCPUs (AMD EPYC).", "Our DFT code, DD-RSH-CAM's screened stand-in single point with band energies (30 atoms, 24 k-points, bands at 1 k-point): 3.0 min on 16 vCPUs (AMD EPYC).", "Our DFT code, r²SCAN single point (30 atoms, 24 k-points): 17 s on 4 vCPUs (AMD EPYC).", "Our DFT code, HSE06 single point with band energies (30 atoms, 24 k-points, bands at 1 k-point): 2.0 min on 16 vCPUs (AMD EPYC).", "Our DFT code, r²SCAN single point with band energies (30 atoms, 81 k-points, bands at 4 k-points): 13 s on 16 vCPUs (AMD EPYC).", "Our DFT code, r²SCAN DFPT Γ-point phonons, permittivity and Born charges with their ground state (30 atoms, 24 k-points): 16 min on 16 vCPUs (AMD EPYC).", "pydefect, finite-size charge corrections, 7 runs: 2 to 3 s each on 4 vCPUs (AMD EPYC), summing to 17 s.", "Its runs, timed or not, include those on the perfect crystal, and the semilocal search for the defect's structures."]}}